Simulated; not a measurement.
{"formula": "InSnS3", "space_group": "P-31m", "property": "one free layer's structure and bands, and the energy to peel it off the crystal", "method": {"name": "r²SCAN+rVV10, with HSE06 for the gap that is marked so", "program": "dft", "known_error": "In our tests its exfoliation energies lay within the wide scatter of measurements for three crystals and 35% under the one measurement for a fourth, the gaps of 11 monolayers were on average a fifth narrower than tunnelling spectra give on a substrate (which itself narrows them), and the ionisation energies of three dichalcogenides were within 0.15 eV of the usual values on a substrate, so that with the narrow gaps their affinities came out 0.4 to 0.6 eV too large, while wide-gap BN's ionisation energy was 1.5 eV too small. Those tests were all without HSE06."}, "notes": ["Here k is in the reciprocal vectors of the layer's cell.", "The layer's other figures leave out spin–orbit coupling.", "The shortest contact between the crystal's layers is S–S.", "The layer was relaxed with about 14 Å of vacuum between its images, keeping its symmetry, and wasn't tested for distortions or unstable vibrations. Its cell is converged to about 0.3% by its stress, with any steps made between relaxations in fixed cells.", "The space group and the ground state are the bulk crystal's, as are the sizes of the errors in the later notes, though their warnings about the method hold for the layer too."], "caution": "Some of these results are doubtful; see the notes after them.", "values": {"exfoliation_energy_meV_per_Å2": 14.1, "exfoliation_energy_meV_per_atom": 52, "exfoliation_energy_from_a_better_stacking_meV_per_Å2": 20.6, "layer_band_gap_eV": 1.38, "layer_gap_is_direct": false, "layer_least_direct_gap_eV": 1.74, "layer_valence_top_at": "a point near k = (0.22, 0.14)", "layer_conduction_bottom_at": "Γ", "layer_band_gap_hse06_eV": 1.84, "layer_band_gap_with_spin_orbit_eV": 1.38, "layer_ionisation_energy_eV": 6.09, "layer_electron_affinity_eV": 4.71, "layer_magnetic_order": "none", "layer_thickness_between_outermost_nuclei_Å": 3.42, "layer_strain_when_freed_percent": 0.0, "layer_spacing_in_the_crystal_Å": 6.72, "shortest_contact_between_layers_Å": 3.71}, "structure": {"free_layer": {"layer_group_in_its_standard_setting": "p-31m", "cell": {"a": 6.499, "b": 6.499, "gamma": 120.0}, "columns": ["element", "x", "y", "height_Å"], "atoms": [["In", 0.3333, 0.6667, 0.0], ["In", 0.6667, 0.3333, 0.0], ["Sn", 0.0, 0.0, -1.332], ["Sn", 0.0, 0.0, 1.332], ["S", 0.0, 0.3688, -1.708], ["S", 0.3688, 0.0, -1.708], ["S", 0.6312, 0.6312, -1.708], ["S", 0.0, 0.6312, 1.708], ["S", 0.3688, 0.3688, 1.708], ["S", 0.6312, 0.0, 1.708]], "relaxed_in": "r²SCAN+rVV10"}, "bulk_crystal": {"cell": {"a": 6.499, "c": 6.715}, "sites": [["In", "2c", "1/3", "2/3", 0], ["Sn", "2e", 0, 0, 0.1982], ["S", "6k", 0.3683, 0, 0.2547]], "relaxed_in": "r²SCAN+rVV10", "starting_structure": "a guess, made by putting other elements into a structure that a learned potential had relaxed, and scaling its cell"}}, "ground_state": {"method": "r²SCAN+rVV10", "program": "dft", "energy_above_hull_meV_per_atom": 156, "magnetic_order": "none"}, "notes_on_the_results": {"notes": ["By an estimate from runs of rigid layers, the crystal would gain 6.5 meV/Å² by sliding its layers to another stacking.", "Where the edges lie is less sure than the gap, since other valleys may come close.", "In HSE06, by the DFT code, at the same positions and without spin–orbit coupling, the layer's gap is 1.84 eV, indirect by 0.36 eV. The crystal's gap in HSE06 is 1.00 eV.", "In the DFT code's r²SCAN+rVV10, the layer's gap is 1.38 eV with spin–orbit coupling and 1.38 eV without.", "The remaining notes are on the crystal's structure and ground state.", "At its size, the gap in r²SCAN+rVV10 is typically 20 to 40% too narrow, by our tests, and can be under half the real one."]}, "run_times": {"this_property": ["r²SCAN+rVV10 single point, 9 runs (10 atoms): from 10 s to 21 s (both of those: 150 k-points) on 4 vCPUs (AMD EPYC), summing to 2.1 min.", "r²SCAN+rVV10 relaxation in a fixed cell (10 atoms, 25 k-points, cell with vacuum, 5 steps): 8 s on 16 vCPUs (AMD EPYC).", "r²SCAN+rVV10 relaxation in a fixed cell (10 atoms, 25 k-points, cell with vacuum, 5 steps): 15 s on 4 vCPUs (AMD EPYC).", "r²SCAN+rVV10 single point with band energies, 2 runs (10 atoms, 16 k-points, bands at 18 k-points, cell with vacuum): 15 to 17 s each on 4 vCPUs (AMD EPYC).", "r²SCAN+rVV10 single point with band energies, 4 runs (10 atoms, 16 k-points, cell with vacuum): from 6 s to 10 s (both of those: bands at 30 k-points) on 16 vCPUs (AMD EPYC), summing to 36 s.", "HSE06 single point with band energies (10 atoms, 48 k-points, bands at 1 k-point): 34 s on 32 vCPUs (AMD EPYC).", "HSE06 single point with band energies (10 atoms, 81 k-points, bands at 3 k-points): 26 s on 16 vCPUs (AMD EPYC).", "r²SCAN+rVV10+SOC single point with band energies (10 atoms, 12 k-points, bands at 10 k-points, cell with vacuum): 9 s on 16 vCPUs (AMD EPYC).", "Together these used 51 vCPU-minutes."]}}